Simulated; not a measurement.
{"material": "AlAs₀.₈₇₅Sb₀.₁₂₅/Ge on GaAs(110)", "family": "junctions between semiconductors of different families", "design": {"substrate": "GaAs", "face": "110", "first": "AlAs0.875Sb0.125", "second": "Ge"}, "junction": "AlAs₀.₈₇₅Sb₀.₁₂₅/Ge on GaAs(110)", "substrate": "GaAs", "face": "110", "method": "VASP. Each layer is strained to the substrate's lattice and relaxed in r²SCAN+rVV10. Its band edges are HSE06's, plus the shift that spin–orbit coupling gives the valence edge in r²SCAN. A superlattice of the two, relaxed in r²SCAN, lines them up. An alloy's conduction edge is the centre of its lowest unfolded valley. Its valence edge comes from the centre of its cell's three top levels, split again by the standard three-band formula, with its parents' calculated splitting under this strain and the cell's own strength of spin–orbit coupling.", "check_against_measurements": {"summary": "Against 14 measured junctions between families, the barrier for holes missed by 0.38 eV on average and by up to 0.75. Ten have germanium or its tin alloy as one side, six of them from one laboratory, and all ten steps came out too large in size. Only two join a III–V to a II–VI, and both came out about 0.2 eV too small. The other two, with silicon and copper chloride, came out 0.6 eV too small, and silicon-rich layers were left out of these rules after that was seen. Ten were measured on (001), where the offset depends on the interface's make-up, and all were calculated on (110). Barriers for electrons missed by 0.34 on average, their changes were no better than predicting none, and the gaps weren't scored.", "properties": {"barrier for holes": {"bar": "missed, with values 0.38 eV off on average against a bar of 0.34, though its error in a change is 0.17 where predicting no change has 0.49", "least_change_taken_as_resolved": "0.65 eV"}}, "failed": {"barrier for electrons": "an error in a change of 0.34 eV, against a bar of 0.17 and 0.33 for predicting no change"}}, "limits": "The atoms are at rest and the interfaces abrupt. Each layer is taken as coherent and uniform, whether or not it could be grown so. This method's gaps are mostly too small, by up to about 0.3 eV in cubic III–V compounds, 0.5 in cubic II–VI ones and 0.9 in ZnO, so it can close a narrow gap that is really open. Real interfaces between families mix and dope each other, which is left out. Against the centre of the top levels in cells of 256 atoms, in r²SCAN without spin–orbit coupling, an alloy's valence edge was mostly within 0.04 eV, but up to 0.12 too low in alloys of very unlike anions, whose highest, partly localised level lay up to 0.18 above it. The small cell also mixes the valleys, so the conduction edge can lie 0.3 eV above the cell's lowest level, and is then uncertain by about 0.1.", "definition": "A barrier is the step in energy that a carrier meets in passing from the first layer into the second, as the mean of the superlattice's two interfaces. For electrons it is the second layer's conduction edge less the first's, and for holes the first layer's valence edge less the second's.", "barriers_eV": {"HSE06": {"electrons": 0.064, "holes": -0.96}, "HSE06 with spin–orbit coupling": {"electrons": 0.064, "holes": -0.952}}, "alignment_as_calculated": "of type II, with electrons in the first layer and holes in the second, whose edges lie 0.65 eV apart (within the method's error of touching), though its smaller barrier is near enough to zero for the method's error to change the type", "first_layer": {"material": "AlAs0.875Sb0.125", "cell": "one special quasirandom structure of 32 atoms", "unstrained_a_by_Vegards_law_A": 5.728, "mean_strain_in_plane_percent": -1.34, "strain_along_growth_axis_percent": 0.89, "mean_tensile_stress_in_plane_GPa": -2.1, "mean_bond_lengths_A": {"Al–As": 2.449, "Al–Sb": 2.589}, "band_gap_eV": {"HSE06": 1.703, "HSE06 with spin–orbit coupling": 1.599}, "HSE06_valleys_above_conduction_edge_eV": {"X": [0.11, 0.07, 0.0], "Δ": [0.23, 0.23, 0.14], "L": [0.99, 0.97, 0.76, 0.75], "Γ": [0.89]}, "splitting_of_top_two_valence_bands_from_its_parents_under_this_strain_eV": 0.104, "small_cells_own_highest_level_above_the_valence_edge_eV": 0.016, "structure_before_relaxing": {"cell_A": [[7.992, 0.0, 0.0], [0.0, 11.302, 0.0], [0.0, 0.0, 8.167]], "symbols": ["Al", "As", "Al", "As", "Al", "As", "Al", "As", "Al", "As", "Al", "As", "Al", "As", "Al", "As", "Al", "As", "Al", "As", "Al", "Sb", "Al", "As", "Al", "As", "Al", "As", "Al", "As", "Al", "Sb"], "positions_A": [[0.0, 0.0, 1.021], [0.0, 1.413, 3.062], [1.998, 2.826, 3.062], [1.998, 4.238, 1.021], [0.0, 0.0, 5.104], [0.0, 1.413, 7.146], [1.998, 2.826, 7.146], [1.998, 4.238, 5.104], [0.0, 5.651, 1.021], [0.0, 7.064, 3.062], [1.998, 8.476, 3.062], [1.998, 9.889, 1.021], [0.0, 5.651, 5.104], [0.0, 7.064, 7.146], [1.998, 8.476, 7.146], [1.998, 9.889, 5.104], [3.996, 0.0, 1.021], [3.996, 1.413, 3.062], [5.994, 2.826, 3.062], [5.994, 4.238, 1.021], [3.996, 0.0, 5.104], [3.996, 1.413, 7.146], [5.994, 2.826, 7.146], [5.994, 4.238, 5.104], [3.996, 5.651, 1.021], [3.996, 7.064, 3.062], [5.994, 8.476, 3.062], [5.994, 9.889, 1.021], [3.996, 5.651, 5.104], [3.996, 7.064, 7.146], [5.994, 8.476, 7.146], [5.994, 9.889, 5.104]]}, "structure_after_relaxing": {"cell_A": [[7.992, 0.0, 0.0], [0.0, 11.302, 0.0], [0.0, 0.0, 8.173]], "symbols": ["Al", "As", "Al", "As", "Al", "As", "Al", "As", "Al", "As", "Al", "As", "Al", "As", "Al", "As", "Al", "As", "Al", "As", "Al", "Sb", "Al", "As", "Al", "As", "Al", "As", "Al", "As", "Al", "Sb"], "positions_A": [[0.009, 0.009, 1.029], [0.015, 1.432, 3.047], [1.991, 2.862, 3.049], [1.984, 4.256, 1.04], [0.094, 0.096, 5.107], [0.019, 1.428, 7.173], [1.906, 2.946, 7.163], [1.984, 4.26, 5.088], [0.015, 5.661, 1.036], [0.02, 7.023, 3.05], [1.982, 8.458, 3.059], [1.979, 9.85, 1.038], [0.001, 5.682, 5.094], [0.019, 7.027, 7.167], [1.998, 8.48, 7.158], [1.969, 9.842, 5.092], [3.993, -0.077, 1.118], [3.981, 1.443, 3.036], [6.002, 2.841, 3.064], [6.009, 4.257, 1.04], [3.888, 0.011, 4.998], [3.986, 1.424, 7.167], [6.093, 2.924, 7.15], [6.01, 4.259, 5.089], [3.981, 5.638, 1.022], [3.975, 7.024, 3.05], [6.007, 8.376, 2.971], [6.017, 9.857, 1.041], [3.997, 5.66, 5.109], [3.976, 7.025, 7.168], [5.992, 8.399, 7.252], [6.009, 9.853, 5.097]]}}, "second_layer": {"material": "Ge", "cell": "four atoms", "unstrained_a_by_Vegards_law_A": 5.65, "mean_strain_in_plane_percent": 0.02, "strain_along_growth_axis_percent": 0.04, "mean_tensile_stress_in_plane_GPa": -0.0, "mean_bond_lengths_A": {"Ge–Ge": 2.447}, "band_gap_eV": {"HSE06": 0.806, "HSE06 with spin–orbit coupling": 0.711}, "HSE06_valleys_above_conduction_edge_eV": {"L": [0.0, 0.0, -0.0, -0.0], "Γ": [0.08], "Δ": [0.24, 0.24, 0.24], "X": [0.44, 0.44, 0.44]}, "r2SCAN_splitting_of_top_two_valence_bands_eV": 0.002, "structure_before_relaxing": {"cell_A": [[3.996, 0.0, 0.0], [0.0, 5.651, 0.0], [0.0, 0.0, 3.995]], "symbols": ["Ge", "Ge", "Ge", "Ge"], "positions_A": [[0.0, 0.0, 0.999], [0.0, 1.413, 2.996], [1.998, 2.826, 2.996], [1.998, 4.238, 0.999]]}, "structure_after_relaxing": {"cell_A": [[3.996, 0.0, 0.0], [0.0, 5.651, 0.0], [0.0, 0.0, 3.997]], "symbols": ["Ge", "Ge", "Ge", "Ge"], "positions_A": [[0.0, 0.0, 0.999], [-0.0, 1.413, 2.998], [1.998, 2.826, 2.998], [1.998, 4.238, 0.999]]}}, "superlattice_before_relaxing": {"cell_A": [[7.992, 0.0, 0.0], [0.0, 11.302, 0.0], [0.0, 0.0, 32.333]], "symbols": ["Al", "As", "Al", "As", "Al", "As", "Al", "As", "Al", "As", "Al", "As", "Al", "As", "Al", "As", "Al", "As", "Al", "As", "Al", "Sb", "Al", "As", "Al", "As", "Al", "As", "Al", "As", "Al", "Sb", "Al", "As", "Al", "As", "Al", "As", "Al", "As", "Al", "As", "Al", "As", "Al", "As", "Al", "As", "Al", "As", "Al", "As", "Al", "Sb", "Al", "As", "Al", "As", "Al", "As", "Al", "As", "Al", "Sb", "Ge", "Ge", "Ge", "Ge", "Ge", "Ge", "Ge", "Ge", "Ge", "Ge", "Ge", "Ge", "Ge", "Ge", "Ge", "Ge", "Ge", "Ge", "Ge", "Ge", "Ge", "Ge", "Ge", "Ge", "Ge", "Ge", "Ge", "Ge", "Ge", "Ge", "Ge", "Ge", "Ge", "Ge", "Ge", "Ge", "Ge", "Ge", "Ge", "Ge", "Ge", "Ge", "Ge", "Ge", "Ge", "Ge", "Ge", "Ge", "Ge", "Ge", "Ge", "Ge", "Ge", "Ge", "Ge", "Ge", "Ge", "Ge", "Ge", "Ge", "Ge", "Ge", "Ge", "Ge"], "positions_A": [[0.009, 0.009, 1.029], [0.015, 1.432, 3.047], [1.991, 2.862, 3.049], [1.984, 4.256, 1.04], [0.094, 0.096, 5.107], [0.019, 1.428, 7.173], [1.906, 2.946, 7.163], [1.984, 4.26, 5.088], [0.015, 5.661, 1.036], [0.02, 7.023, 3.05], [1.982, 8.458, 3.059], [1.979, 9.85, 1.038], [0.001, 5.682, 5.094], [0.019, 7.027, 7.167], [1.998, 8.48, 7.158], [1.969, 9.842, 5.092], [3.993, 11.225, 1.118], [3.981, 1.443, 3.036], [6.002, 2.841, 3.064], [6.009, 4.257, 1.04], [3.888, 0.011, 4.998], [3.986, 1.424, 7.167], [6.093, 2.924, 7.15], [6.01, 4.259, 5.089], [3.981, 5.638, 1.022], [3.975, 7.024, 3.05], [6.007, 8.376, 2.971], [6.017, 9.857, 1.041], [3.997, 5.66, 5.109], [3.976, 7.025, 7.168], [5.992, 8.399, 7.252], [6.009, 9.853, 5.097], [0.009, 0.009, 9.202], [0.015, 1.432, 11.22], [1.991, 2.862, 11.221], [1.984, 4.256, 9.213], [0.094, 0.096, 13.279], [0.019, 1.428, 15.346], [1.906, 2.946, 15.336], [1.984, 4.26, 13.261], [0.015, 5.661, 9.209], [0.02, 7.023, 11.223], [1.982, 8.458, 11.232], [1.979, 9.85, 9.211], [0.001, 5.682, 13.267], [0.019, 7.027, 15.34], [1.998, 8.48, 15.331], [1.969, 9.842, 13.265], [3.993, 11.225, 9.291], [3.981, 1.443, 11.209], [6.002, 2.841, 11.237], [6.009, 4.257, 9.213], [3.888, 0.011, 13.171], [3.986, 1.424, 15.34], [6.093, 2.924, 15.323], [6.01, 4.259, 13.261], [3.981, 5.638, 9.195], [3.975, 7.024, 11.223], [6.007, 8.376, 11.143], [6.017, 9.857, 9.214], [3.997, 5.66, 13.281], [3.976, 7.025, 15.341], [5.992, 8.399, 15.425], [6.009, 9.853, 13.27], [0.0, 0.0, 17.345], [0.0, 1.413, 19.343], [1.998, 2.826, 19.343], [1.998, 4.238, 17.345], [0.0, 0.0, 21.342], [0.0, 1.413, 23.34], [1.998, 2.826, 23.34], [1.998, 4.238, 21.342], [0.0, 0.0, 25.338], [0.0, 1.413, 27.337], [1.998, 2.826, 27.337], [1.998, 4.238, 25.338], [0.0, 0.0, 29.335], [0.0, 1.413, 31.334], [1.998, 2.826, 31.334], [1.998, 4.238, 29.335], [0.0, 5.651, 17.345], [0.0, 7.064, 19.343], [1.998, 8.477, 19.343], [1.998, 9.889, 17.345], [0.0, 5.651, 21.342], [0.0, 7.064, 23.34], [1.998, 8.477, 23.34], [1.998, 9.889, 21.342], [0.0, 5.651, 25.338], [0.0, 7.064, 27.337], [1.998, 8.477, 27.337], [1.998, 9.889, 25.338], [0.0, 5.651, 29.335], [0.0, 7.064, 31.334], [1.998, 8.477, 31.334], [1.998, 9.889, 29.335], [3.996, 0.0, 17.345], [3.996, 1.413, 19.343], [5.994, 2.826, 19.343], [5.994, 4.238, 17.345], [3.996, 0.0, 21.342], [3.996, 1.413, 23.34], [5.994, 2.826, 23.34], [5.994, 4.238, 21.342], [3.996, 0.0, 25.338], [3.996, 1.413, 27.337], [5.994, 2.826, 27.337], [5.994, 4.238, 25.338], [3.996, 0.0, 29.335], [3.996, 1.413, 31.334], [5.994, 2.826, 31.334], [5.994, 4.238, 29.335], [3.996, 5.651, 17.345], [3.996, 7.064, 19.343], [5.994, 8.477, 19.343], [5.994, 9.889, 17.345], [3.996, 5.651, 21.342], [3.996, 7.064, 23.34], [5.994, 8.477, 23.34], [5.994, 9.889, 21.342], [3.996, 5.651, 25.338], [3.996, 7.064, 27.337], [5.994, 8.477, 27.337], [5.994, 9.889, 25.338], [3.996, 5.651, 29.335], [3.996, 7.064, 31.334], [5.994, 8.477, 31.334], [5.994, 9.889, 29.335]]}, "superlattice_after_relaxing": {"cell_A": [[7.992, 0.0, 0.0], [0.0, 11.302, 0.0], [0.0, 0.0, 32.333]], "symbols": ["Al", "As", "Al", "As", "Al", "As", "Al", "As", "Al", "As", "Al", "As", "Al", "As", "Al", "As", "Al", "As", "Al", "As", "Al", "Sb", "Al", "As", "Al", "As", "Al", "As", "Al", "As", "Al", "Sb", "Al", "As", "Al", "As", "Al", "As", "Al", "As", "Al", "As", "Al", "As", "Al", "As", "Al", "As", "Al", "As", "Al", "As", "Al", "Sb", "Al", "As", "Al", "As", "Al", "As", "Al", "As", "Al", "Sb", "Ge", "Ge", "Ge", "Ge", "Ge", "Ge", "Ge", "Ge", "Ge", "Ge", "Ge", "Ge", "Ge", "Ge", "Ge", "Ge", "Ge", "Ge", "Ge", "Ge", "Ge", "Ge", "Ge", "Ge", "Ge", "Ge", "Ge", "Ge", "Ge", "Ge", "Ge", "Ge", "Ge", "Ge", "Ge", "Ge", "Ge", "Ge", "Ge", "Ge", "Ge", "Ge", "Ge", "Ge", "Ge", "Ge", "Ge", "Ge", "Ge", "Ge", "Ge", "Ge", "Ge", "Ge", "Ge", "Ge", "Ge", "Ge", "Ge", "Ge", "Ge", "Ge", "Ge", "Ge"], "positions_A": [[0.002, -0.04, 1.058], [0.02, 1.36, 3.085], [1.993, 2.788, 3.047], [1.999, 4.178, 1.023], [0.095, 0.015, 5.12], [0.018, 1.35, 7.173], [1.908, 2.863, 7.142], [1.982, 4.191, 5.078], [0.004, 5.584, 1.01], [0.023, 6.934, 3.039], [1.988, 8.375, 3.051], [2.0, 9.834, 1.069], [0.0, 5.613, 5.094], [0.018, 6.954, 7.162], [1.999, 8.4, 7.141], [1.966, 9.759, 5.08], [3.994, 11.263, 1.021], [3.976, 1.369, 3.027], [5.999, 2.75, 3.084], [5.991, 4.172, 1.066], [3.886, -0.079, 4.973], [3.987, 1.339, 7.142], [6.092, 2.841, 7.132], [6.012, 4.189, 5.085], [3.99, 5.596, 1.032], [3.972, 6.938, 3.079], [6.0, 8.282, 2.925], [5.992, 9.83, 1.027], [3.997, 5.581, 5.125], [3.976, 6.951, 7.169], [5.992, 8.324, 7.223], [6.013, 9.768, 5.054], [0.008, -0.072, 9.189], [0.014, 1.352, 11.198], [1.991, 2.776, 11.182], [1.984, 4.178, 9.185], [0.095, 0.005, 13.247], [0.024, 1.381, 15.286], [1.896, 2.927, 15.317], [1.986, 4.176, 13.207], [0.013, 5.58, 9.194], [0.019, 6.947, 11.206], [1.983, 8.377, 11.191], [1.979, 9.774, 9.182], [0.001, 5.591, 13.243], [0.019, 6.979, 15.303], [1.998, 8.442, 15.297], [1.969, 9.761, 13.21], [3.993, 11.146, 9.273], [3.982, 1.36, 11.196], [6.001, 2.757, 11.194], [6.008, 4.178, 9.184], [3.886, -0.074, 13.16], [3.982, 1.396, 15.313], [6.105, 2.89, 15.283], [6.008, 4.177, 13.2], [3.982, 5.559, 9.184], [3.976, 6.949, 11.204], [6.006, 8.3, 11.114], [6.016, 9.78, 9.185], [3.996, 5.571, 13.249], [3.976, 6.975, 15.289], [5.992, 8.348, 15.43], [6.008, 9.768, 13.247], [0.004, 0.025, 17.369], [-0.002, 1.503, 19.331], [1.999, 2.91, 19.349], [1.974, 4.298, 17.34], [-0.0, 0.088, 21.34], [0.001, 1.501, 23.344], [1.999, 2.914, 23.364], [2.002, 4.312, 21.356], [0.0, 0.086, 25.346], [0.001, 1.497, 27.349], [1.998, 2.912, 27.363], [1.997, 4.326, 25.362], [-0.001, 0.095, 29.354], [-0.004, 1.425, 31.405], [1.998, 2.826, 31.301], [1.998, 4.329, 29.363], [0.006, 5.714, 17.43], [-0.003, 7.174, 19.383], [1.992, 8.572, 19.362], [1.987, 9.886, 17.304], [0.002, 5.722, 21.351], [0.001, 7.145, 23.347], [1.998, 8.563, 23.358], [2.002, 9.981, 21.361], [0.001, 5.738, 25.349], [0.001, 7.144, 27.349], [1.997, 8.559, 27.369], [1.997, 9.972, 25.364], [0.001, 5.746, 29.354], [-0.006, 7.09, 31.394], [1.997, 8.496, 31.321], [1.998, 9.982, 29.367], [3.997, -0.05, 17.48], [4.0, 1.497, 19.369], [5.994, 2.922, 19.332], [6.018, 4.295, 17.302], [3.997, 0.097, 21.374], [3.995, 1.502, 23.368], [5.993, 2.913, 23.36], [5.991, 4.314, 21.35], [3.996, 0.083, 25.356], [3.995, 1.498, 27.347], [5.994, 2.911, 27.367], [5.995, 4.325, 25.363], [3.996, 0.093, 29.342], [3.999, 1.425, 31.382], [5.992, 2.839, 31.319], [5.994, 4.332, 29.37], [3.99, 5.669, 17.384], [3.999, 7.166, 19.335], [6.001, 8.58, 19.4], [6.01, 9.884, 17.348], [3.996, 5.735, 21.332], [3.996, 7.147, 23.34], [5.995, 8.56, 23.37], [5.99, 9.983, 21.387], [3.995, 5.738, 25.345], [3.995, 7.144, 27.349], [5.995, 8.556, 27.36], [5.995, 9.972, 25.366], [3.994, 5.747, 29.358], [4.0, 7.09, 31.402], [5.994, 8.504, 31.287], [5.994, 9.985, 29.344]]}, "run_times": ["r²SCAN+rVV10 relaxation of a strained layer in VASP, 2 runs (4 to 32 atoms): 121 to 1,101 s each on 16 vCPUs (AMD EPYC).", "r²SCAN and HSE06 levels of a strained layer in VASP, 2 runs (4 to 32 atoms): 413 to 493 s each on 16 vCPUs (AMD EPYC).", "r²SCAN levels of a strained layer, without and with spin–orbit coupling, in VASP, 2 runs (4 to 32 atoms): 45 to 270 s each on 16 vCPUs (AMD EPYC, Intel Xeon).", "r²SCAN relaxation of the superlattice in VASP (128 atoms): 1,852 s on 60 vCPUs (AMD EPYC)."]}